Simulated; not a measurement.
{"step": "Ti(NH2)I2* → Ti(NH)I2* + H*", "face": "TiN(100)", "about": "Part of a network of reactions for the thermal atomic layer deposition of TiN on itself. The slab was cut from the crystal at rev-vdW-DF2's lattice (a = 4.230 Å), and is 6.4 Å thick, with its lowest 50% of atoms held and N and Ti outermost. In rev-vdW-DF2 it had the lowest surface energy of 6 endings with the film's own formula, of 6 low-index faces that aren't polar, each in its smallest cell. In rev-vdW-DF2's tests of this slab with Cl, CO and an adatom, a finer k-mesh than the energies' moved an energy of adsorption by up to 0.03 eV (1.4%), a wider cell (where the site was the same) by 0.010 eV (0.5%), and more held layers by 0.12 eV (6.2%), where the percentages are of those energies' mean size. Its low work function can bring the program's warning of density in the vacuum, but 7.5 Å more vacuum moved the energies of NH₃, NH₂ and Br by under 0.001 eV (0.1% of their binding). Vibrations are taken on a rigid slab, so by the reduced mass the stretch of a bond to one of its N, other than H's, can be a quarter or more too low.", "method": "Plane-wave PAW DFT in our DFT code. rev-vdW-DF2 made the structures and vibrations, from starts that learned potentials proposed, and r²SCAN+rVV10, optB88-vdW and RPBE are single points on those structures. optB88-vdW is close kin to rev-vdW-DF2, so their agreement shows little, and RPBE has no dispersion, so it binds large fragments too weakly. A star marks what is adsorbed. Each fragment is alone in its cell on a clean face, where a film that grows is crowded and rough. Energies are electronic, with no zero-point energy unless they say so. The slab is Ti48N48, with its lowest 48 atoms held, in a cell of 1.07 nm² by 22.5 Å, with a dipole correction. Its k-mesh is 2×2 shifted for structures and 3×3 for energies, which are extrapolated from a Gaussian smearing of 0.2 eV. Each energy had a search for lower electronic states. rev-vdW-DF2's also tested for a magnet, and the other methods have spin only where it found one. Wavenumbers are with the slab held still, so by the reduced mass the stretch of a bond to one of its atoms is too low, by up to about half where that atom is much the lighter. Reactants and products are each at their lowest found, and apart, from runs that aren't among those timed here. Atoms count as bonded within 1.22 times the sum of their covalent radii plus 0.1 Å, and hollows of different stacking aren't told apart.", "search": "The learned potential PET-MAD began 18 scans and 40 guesses with the bonds half made, and refined the lowest, which it also tried at 24 other places. Another learned potential climbed from 32 copies of the lowest tops. DFT tried 2 of the lowest paths, and a lower one may exist. Moves between sites and conformers are taken to be faster than the step. One calculator jumped between all these structures, which is the likely cause of any warning on its trajectory's energy.", "known_errors": ["Against 15 barriers of small molecules on Ru, Rh, Ir and NiAl, derived from measurements (three are those of functionals that match molecular beams, one of them RPBE), the mean absolute error was 0.41 eV (46% of the mean size) in rev-vdW-DF2, 0.50 (55%) in r²SCAN+rVV10, 0.35 (39%) in optB88-vdW and 0.16 (18%) in RPBE. On average rev-vdW-DF2 put the 7 from the gas 0.56 eV (77%) too low, the 5 splittings on the surface 0.29 eV (31%) too low and the 3 recombinations 0.28 eV (22%) too high. In rev-vdW-DF2, 29 differences between them of over 0.2 eV (0.87 on average) were 58% off, and 86% had the right sign. So rev-vdW-DF2 missed our pass mark (0.2 eV and 25%, with differences under 50% off and 85% right in sign). RPBE met it. Trends between faces are barely tested. No measured case had a halogen, a precursor or a large ligand, or was on Mo or a silicide.", "In all 26 whole reactions that were checked against tabulated enthalpies (of metal halides, carbonyls and RuO₄), all four methods put the way from the gaseous precursor to the film too far uphill, by a mean 1.6 to 1.9 eV a molecule (47% to 57% of the mean size). Their spread doesn't show this error, and how it's shared among the steps is unknown.", "A random 162 steps were searched again on PET-MAD alone, about three times as hard and from another seed. In rev-vdW-DF2 its top was over 0.1 eV lower (about 14% of a typical barrier) in 24, and that much higher in 11. Only 10 of the lower ones were converged saddles that lead to the products, and those were at most 0.5 eV lower.", "As a test of the program alone, VASP made r²SCAN+rVV10 single points on the same structures for 1099 steps of smaller fragments without spin. Its barriers differed from our DFT code's by a mean 0.004 eV (0.6% of their mean size), and by at most 0.03."], "outcome": "The top is a saddle that was converged on DFT's forces, with a negative curvature along its mode. DFT relaxations from its two sides gave the structures before and after it. Those could stop at 0.05 eV/Å, so either may be a shelf and no true minimum.", "top_above_the_reactants_eV": {"rev-vdW-DF2": 0.95, "r²SCAN+rVV10": 1.06, "optB88-vdW": 1.01, "RPBE": 1.01, "range": "0.11 eV, 11% of their mean size (0.11 eV without RPBE)"}, "reaction_energy_eV": {"rev-vdW-DF2": 0.4, "r²SCAN+rVV10": 0.31, "optB88-vdW": 0.31, "RPBE": 0.34, "range": "0.09 eV, 26% of their mean size (0.09 eV without RPBE)", "signs": "agree"}, "rates": {"about": "By transition-state theory, at kT/h over the highest in free energy of the top and the two sides, with no tunnelling, diffusion or count of equivalent paths. Where two fragments meet, a constant is per site, and is to be multiplied by both coverages. The adsorbate's atoms vibrate harmonically on a rigid slab, with imaginary modes and those under 50 cm⁻¹ raised to that, which understates the entropy of what is loosely bound.", "°C": [200, 300, 400], "forward": {"rev-vdW-DF2_zero_point_change_to_the_top_eV": -0.15, "rev-vdW-DF2_prefactor_over_the_top_at_300_°C_per_s": "3.8e+12", "log10_rate_constant_per_s": {"rev-vdW-DF2": [4.1, 5.6, 6.7], "r²SCAN+rVV10": [2.9, 4.6, 5.8], "optB88-vdW": [3.4, 5.0, 6.2], "RPBE": [3.4, 5.1, 6.2], "range": [1.2, 1.0, 0.9], "range_without_RPBE": [1.2, 1.0, 0.9]}}, "backward": {"rev-vdW-DF2_zero_point_change_to_the_top_eV": 0.02, "rev-vdW-DF2_prefactor_over_the_top_at_300_°C_per_s": "4.0e+12", "log10_rate_constant_per_s": {"rev-vdW-DF2": [6.5, 7.6, 8.3], "r²SCAN+rVV10": [4.4, 5.8, 6.8], "optB88-vdW": [4.9, 6.2, 7.1], "RPBE": [5.2, 6.5, 7.4], "range": [2.1, 1.8, 1.5], "range_without_RPBE": [2.1, 1.8, 1.5]}}}, "in_rev-vdW-DF2": {"apart": {"Ti(NH2)I2*": "Ti to 1 N and 4 Ti; I to 1 Ti (×2); N to 1 Ti", "Ti(NH)I2*": "Ti to 1 N and 4 Ti; I to 1 Ti (×2); N to 1 Ti", "H*": "H to 1 Ti"}, "along_the_path": {"before": {"eV_against_the_top_on_the_structures_mesh": -0.96, "parting_N4–H6_Å": 1.02, "bonded": "Ti to 1 N and 4 Ti; I to 1 Ti (×2); N to 1 Ti"}, "top": {"eV_against_the_top_on_the_structures_mesh": 0.0, "parting_N4–H6_Å": 1.35, "bonded": "Ti to 1 N and 4 Ti; I to 1 Ti (×2); N to 1 Ti; H to 1 N and 1 Ti"}, "after": {"eV_against_the_top_on_the_structures_mesh": -0.34, "parting_N4–H6_Å": 2.08, "bonded": "Ti to 1 N and 4 Ti; I to 1 Ti (×2); N to 1 Ti; H to 1 N"}}, "at_the_top": {"bonds_to_the_slab_Å": {"Ti1–N(s)": [1.96], "Ti1–Ti(s)": [2.89, 3.03, 3.1, 3.26], "I2–Ti(s)": [3.06], "I3–Ti(s)": [3.19], "N4–Ti(s)": [2.13], "H6–N(s)": [1.29], "H6–Ti(s)": [2.08]}, "own_bonds_Å": {"Ti1–I2": 2.67, "Ti1–I3": 2.67, "Ti1–N4": 1.87, "N4–H5": 1.02, "N4–H6": 1.35}, "bader_charge_e": -0.11, "bader_charges_e": {"Ti1": 1.58, "I2": -0.58, "I3": -0.58, "N4": -1.32, "H5": 0.36, "H6": 0.43}, "work_function_eV": {"clean": 3.17, "with_it": 3.83}, "d_band_centre_of_the_bonded_atoms_when_clean_eV": 0.79, "largest_move_of_a_slab_atom_Å": 0.18, "wavenumbers_cm-1": "1457i 26 34 51 59 67 99 164 269 296 322 454 509 624 698 1093 1401 3397", "structure_Å": "Ti1 0.00 0.00 2.04; I2 0.01 -2.50 2.99; I3 -1.46 2.01 3.03; N4 1.72 0.74 1.99; H5 2.44 0.79 2.71; H6 1.61 1.82 1.19; Ti(s) -0.73 2.04 -0.08; Ti(s) 1.98 0.19 -0.06; Ti(s) -2.35 -0.55 -0.14; Ti(s) 0.19 -2.28 -0.06; N(s) -0.20 -0.11 0.09; N(s) 1.45 2.43 0.05"}}, "run_times": ["a search for a fragment's poses with the learned potential PET-MAD (102 atoms): 315 s on 16 vCPUs (AMD EPYC).", "a search for a step's saddles with the learned potential PET-MAD (102 atoms): 594 s on 16 vCPUs (AMD EPYC).", "rev-vdW-DF2 search for a saddle and its ends in our DFT code, with the learned potential PET-MAD choosing the steps, 2 runs (102 atoms): 454 to 497 s each on 16 vCPUs (AMD EPYC, Intel Xeon).", "rev-vdW-DF2 relaxation of a slab in our DFT code (96 atoms): 72 s on 16 vCPUs (Intel Xeon).", "rev-vdW-DF2 single point on a slab in our DFT code, with a search for lower electronic states, 3 runs (96 to 102 atoms): 50 to 317 s each on 16 vCPUs (AMD EPYC, Intel Xeon).", "r²SCAN+rVV10 single point on a slab in our DFT code, with a search for lower electronic states, 2 runs (96 to 102 atoms): 131 to 150 s each on 16 vCPUs (AMD EPYC).", "optB88-vdW single point on a slab in our DFT code, with a search for lower electronic states, 2 runs (96 to 102 atoms): 105 to 147 s each on 16 vCPUs (Intel Xeon).", "RPBE single point on a slab in our DFT code, with a search for lower electronic states, 2 runs (96 to 102 atoms): 47 to 57 s each on 16 vCPUs (Intel Xeon).", "searches for saddles and their ends with a learned potential, and not DFT (102 atoms): 16 s on one shared H100.", "rev-vdW-DF2 force constants of an adsorbate by finite differences in our DFT code (102 atoms): 479 s on 16 vCPUs (AMD EPYC)."]}